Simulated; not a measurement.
{"formula": "V2MoAu", "space_group": "P4/nmm", "property": "magnetocrystalline anisotropy and orbital moments", "method": {"name": "r²SCAN with spin–orbit coupling, in the projected form, by second variation, summed by tetrahedra", "program": "dft", "known_error": "On 20 ferromagnetic metals in our tests, given their measured structures and orders, it had the measured easy direction for 16 and the anisotropy constant within a factor of two for 10, but another order can reverse its sign. r²SCAN has no unique form for spins that can tilt. On 60 random magnets with small cells, in the DFT code but with smearing, older PAW data and coarser k-meshes, the spin–orbit part in its multicollinear form, which we trust less, differed from the projected form's by a median of 21%, and had the other sign for 6. In the projected form, second variation came within 10% of self-consistent runs for 56 of the 58 of those that had both."}, "notes": ["With so heavy an element, second variation can be a third off a self-consistent result.", "The anisotropy is for 0 K, and includes the dipolar energy. We haven't tested the orbital moments against measurements.", "The remaining notes are on the crystal's structure and ground state.", "r²SCAN can give a metal moments that are too large, or that the real one lacks, and can choose the wrong order."], "structure": {"origin_choice": 2, "cell": {"a": 3.096, "c": 12.459}, "sites": [["V", "2c", 0.25, 0.25, 0.0625], ["V", "2c", 0.25, 0.25, 0.2954], ["Mo", "2c", 0.25, 0.25, 0.8191], ["Au", "2c", 0.25, 0.25, 0.5765]], "relaxed_in": "r²SCAN", "starting_structure": "a calculated one from the Alexandria database"}, "values": {"anisotropy_constant_MJ_per_m3": -0.042, "anisotropy_energy_meV_per_magnetic_atom": -0.016, "easy_plane_at_right_angles_to": "c", "direction_is_clear_of_the_k_point_error": false, "orbital_moments_μB": {"spins along c": {"V1": -0.007, "V2": 0.008, "Au": -0.002}, "spins along a": {"V1": -0.007, "V2": 0.001, "Au": 0.002}}}, "ground_state": {"method": "r²SCAN", "program": "dft", "energy_above_hull_meV_per_atom": 44, "magnetic_order": "antiferromagnetic"}, "notes_on_the_results": {"notes": ["In the calculated order, spins are parallel out to 4.38 Å, and opposed in all of the V2–V2 pairs at 5.55 Å and in none at 6.19 Å. That leaves out the V atoms with smaller moments. An element's sites are numbered as they come in the structure. The real crystal's pattern can be another.", "Spin–orbit coupling is added to the collinear state by second variation. In r²SCAN the spin moments within atomic spheres are V1 ±0.32, V2 ±0.84, Mo ±0.11 μB. The magnetic atoms are taken to be those of V2.", "The spins come out lying in the plane at right angles to c. Along c they cost 0.016 meV per magnetic atom more, so K = −0.042 MJ/m³, to within about 0.136 from the k-points and how they are summed. K is too near its error, so which direction is easier isn't settled.", "In meV per magnetic atom, the energy along a less that along c is made of +0.064 from spin–orbit coupling in second variation with smearing, −0.068 from removing the smearing and −0.011 from the dipolar fields between the atoms (without a sample's shape). Half the change in each element's spin–orbit energy is V −0.056, Mo −0.049, Au +0.159. That splits what two elements cause together equally between them, and would add up to the first part if second order were exact. The shares leave out what removing the smearing adds, so they are at best a rough guide to which element causes the anisotropy.", "Orbital moments are means over a site's atoms, projected on orthogonalised (Löwdin) atomic orbitals, in second variation, and positive where parallel to the atom's spin.", "The dipolar part is summed over the spin density of the run without spin–orbit coupling. It leaves out each atom's field on itself, taking an atom to be all the points that lie nearest to it.", "In its projected form, r²SCAN sees the spin density only along the direction that is being tested, so a tilt of the spins away from that direction has no exchange field.", "The finest k-mesh has 7,776 points. The directions' energies are summed on it by tetrahedra, which have no smearing but converge more slowly with the k-mesh. The density, the spin and orbital moments and the elements' shares have a Gaussian smearing of 0.1 eV. The PAW data and the cutoff, of 495 eV, are the defaults of the DFT code."]}, "run_times": {"this_property": ["r²SCAN single point (8 atoms, 288 k-points, spin-polarised): 48 s on 4 vCPUs (Intel Xeon).", "NumPy and SciPy, dipolar sum over the spin density: 5 s on 4 vCPUs (Intel Xeon).", "r²SCAN single point with force-theorem magnetic anisotropy, continued from the converged state, 2 runs (8 atoms, 288 k-points, spin-polarised): 9.2 min (2,304-point k-mesh for the non-self-consistent bands) and 18 min (7,776-point k-mesh for the non-self-consistent bands) on 4 vCPUs (Intel Xeon).", "Together these used 1.8 vCPU-hours."]}}